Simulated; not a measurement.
{"formula": "Ta6MnIn", "space_group": "Pm-3", "property": "magnetic moments under pressure", "method": {"name": "r²SCAN, from cells of slightly less and more volume with the shape and atoms relaxed, at 0 K", "program": "dft", "known_error": "In our tests of r²SCAN on three strongly magnetic metals, the net moment's fall with pressure was within 12% of the measured one in two of them, but three times too small in YFe₂, and in 29 crystals whose d ln m/d ln V was 1 or more, another meta-GGA found no magnetic order in half, and typically differed by a factor of two in the rest."}, "notes": ["The values leave out spin–orbit coupling.", "The remaining notes are on the crystal's structure and ground state.", "r²SCAN can give a metal moments that are too large, or that the real one lacks, and can choose the wrong order."], "structure": {"cell": {"a": 5.223}, "sites": [["Ta", "6f", 0.2445, 0, 0.5], ["Mn", "1a", 0, 0, 0], ["In", "1b", 0.5, 0.5, 0.5]], "relaxed_in": "r²SCAN", "starting_structure": "a guess, made by putting other elements into a known structure and scaling its cell"}, "values": {"log_moment_slope_with_log_volume": 1.61, "hydrostatic_bulk_modulus_GPa": 178}, "ground_state": {"method": "r²SCAN", "program": "dft", "energy_above_hull_meV_per_atom": 67, "magnetic_order": "ferrimagnetic"}, "notes_on_the_results": {"notes": ["With 2% less and more volume (steps of 0.02 in ln V), and the shape and atoms relaxed, in the same magnetic order, the pressure changes by +3.71 and −3.43 GPa, which is a bulk modulus of 178 GPa.", "The integral of the spin density's size, which is 0.73 μB per atom, changes by −3.34% when squeezed and by +3.11% when stretched, so d ln m/d ln V is 1.61. The net moment changes by +0.001 and −0.002 μB per formula unit."]}, "run_times": {"this_property": ["r²SCAN relaxation in a fixed cell, 3 runs (8 atoms, 686 k-points, spin-polarised): from 11 s (3 steps) to 16 s (2 steps) on 16 vCPUs, summing to 39 s."]}}